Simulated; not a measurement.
{"formula": "MnPtGa", "space_group": "P6_3/mmc", "property": "relaxed structure and formation energy", "method": {"name": "r²SCAN", "program": "our DFT code", "known_error": "On magnetic metals in our tests, it missed measured formation enthalpies by 0.08 eV per atom and volumes by 2% on average."}, "notes": ["A learned potential took the relaxation's first steps, and DFT finished it. No distortion of lower symmetry was looked for, except any that an order of spins or orbitals brings, so the crystal may be unstable against one.", "The values with spin–orbit coupling rest on a further run, with no atom moved and the spins started along c. All the others leave it out. In our tests on six compounds, our DFT code and VASP differed by 0.01 eV per atom on average in the coupling's effect on the formation energy.", "The hull is built from a list of measured and predicted phases of these elements, in the same method. Most of those were relaxed by a learned potential and then loosely by DFT, which in a few left the potential's cell as it was.", "In our tests the cohesive energies of 22 transition metals missed by 0.4 eV per atom on average, and a compound carries its elements' errors in proportion.", "The states at the Fermi level are averaged over about 0.1 eV.", "The formation energy is relative to antiferromagnetic δ-Mn (lower in r²SCAN than its usual form), fcc Pt and α-Ga.", "r²SCAN can give a metal moments that are too large, or that the real one lacks, and can choose the wrong order.", "r²SCAN's large moments on Mn made several metals' volumes over 5% too large in our tests."], "values": {"formation_energy_eV_per_atom": -0.656, "energy_above_hull_meV_per_atom": 0, "cohesive_energy_eV_per_atom": 4.57, "band_gap_eV": 0.0, "states_at_fermi_level_per_eV_per_atom": 0.3, "unenhanced_sommerfeld_coefficient_mJ_per_K2_per_mol_of_atoms": 0.7, "density_g_per_cm3": 11.74, "volume_Å3_per_atom": 15.08, "magnetic_order": "ferromagnetic", "kind_of_order_is_decided_in_this_method": true, "net_moment_μB_per_formula_unit": 4.07, "formation_energy_with_spin_orbit_eV_per_atom": -0.637, "band_gap_with_spin_orbit_eV": 0.0, "states_at_fermi_level_with_spin_orbit_per_eV_per_atom": 0.31, "dimensions_of_bonding": 3, "is_polar": false, "nearest_neighbours_Å": {"Pt–Ga": 2.5, "Mn–Mn": 2.79}, "neighbours": {"Mn": "2 Mn at 2.79 Å, 6 Pt at 2.86 Å and 6 Ga at 2.86 Å", "Pt": "5 Ga (3 at 2.50 and 2 at 2.79 Å) and 6 Mn at 2.86 Å", "Ga": "5 Pt (3 at 2.50 and 2 at 2.79 Å) and 6 Mn at 2.86 Å"}, "shortest_distances_of_other_pairs_Å": {"Pt–Pt": 3.75, "Ga–Ga": 3.75}, "lowest_mixture_of_other_formulas": [{"formula": "Mn2PtGa", "space_group": "P4/mmm", "share_of_atoms": 0.444, "formation_energy_eV_per_atom": -0.538, "structure_is_by_analogy": true}, {"formula": "PtGa2", "space_group": "Fm-3m", "share_of_atoms": 0.333, "formation_energy_eV_per_atom": -0.63, "structure_is_from": "the Materials Project"}, {"formula": "MnPt", "space_group": "P4/mmm", "share_of_atoms": 0.222, "formation_energy_eV_per_atom": -0.76, "structure_is_from": "the Materials Project"}], "energy_above_that_mixture_meV_per_atom": -38}, "measured": ["Measured at an unlisted temperature: a = 4.328 Å and c = 5.576 Å (Journal of the Less-Common Metals 99, 125, 1984; COD 1523336). The relaxed volume is the same.", "The measured magnetic order is ferromagnetic, canted, with a spin-density wave (quoted by Fecher et al., arXiv:2506.16788, 2025).", "The measured net moment is 3.3 μB per formula unit, saturated by a field of about 0.5 T along c, from 2 to 50 K, by magnetometry, on a single crystal (Dwari et al., arXiv:2505.01745, 2025).", "The measured Curie temperature is about 236 K, in a slightly Mn-rich sample, by magnetometry, on a powder (Cooley et al., Physical Review Materials, 2020).", "A real order can be non-collinear, or repeat over a longer distance than any of the few arrangements that are calculated.", "A measured moment includes the orbital part, which a calculation without spin–orbit coupling leaves out.", "Measured: saturation moment per atom 1.1 μB (single crystal, 2 K, SQUID-VSM magnetometry).", "Measured: saturation moment per atom 1.05 μB (Ni2In type, powder, magnetometry).", "Measured: saturation moment per atom 0.8767 μB (Ni2In type, powder, 4 K, VSM magnetometry).", "Measured: volume 15.08 Å³/atom (diffraction)."], "structure": {"cell": {"a": 4.323, "c": 5.589}, "sites": [["Mn", "2a", 0, 0, 0], ["Pt", "2c", "1/3", "2/3", 0.25], ["Ga", "2d", "1/3", "2/3", 0.75]], "relaxed_in": "r²SCAN", "before_relaxation": {"source": "a measured one from the Crystallography Open Database", "space_group": "P6_3/mmc", "cell": {"a": 4.328, "c": 5.576}, "sites": [["Mn", "2a", 0, 0, 0], ["Pt", "2c", "1/3", "2/3", 0.25], ["Ga", "2d", "1/3", "2/3", 0.75]]}}, "notes_on_the_results": {"notes": ["Learned potentials relaxed some other structures of this formula and put them higher, and DFT didn't calculate them. The nearest is in space group F-43m, and is estimated to lie about 295 meV per atom higher.", "The relaxed crystal is itself among the listed phases, one from the Materials Project, and the Materials Project or the COD lists a sample in its space group."]}, "run_times": {"relaxation_and_ground_state": ["Our DFT code, r²SCAN single point, 9 runs (spin-polarised): from 6 s (6 atoms, 108 k-points) to 59 s (6 atoms, 1,296 k-points) on 4 vCPUs, summing to 3.1 min.", "Our DFT code, r²SCAN single point, 4 runs (12 atoms, spin-polarised): from 11 s (480 k-points) to 38 s (432 k-points, light settings) on 16 vCPUs, summing to 82 s.", "Our DFT code, r²SCAN relaxation, 2 runs (spin-polarised): 26 s (12 atoms, 224 k-points, 5 steps) and 43 s (6 atoms, 567 k-points, 6 steps) on 16 vCPUs (AMD EPYC).", "Our DFT code, r²SCAN single point with band energies (6 atoms, 1,296 k-points, bands at 201 k-points, spin-polarised): 20 s on 16 vCPUs (Intel Xeon).", "Our DFT code, r²SCAN single point with density of states (6 atoms, 294 k-points, 2,352-point k-mesh for the density of states, spin-polarised): 20 s on 4 vCPUs (AMD EPYC).", "Our DFT code, r²SCAN+SOC single point with density of states (6 atoms, 294 k-points, 2,352-point k-mesh for the density of states): 31 s on 16 vCPUs (AMD EPYC).", "Together these used 68 vCPU-minutes."]}}